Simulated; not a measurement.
{"formula": "Zr2CrCoIr2Al2", "space_group": "P-4m2", "property": "Mössbauer parameters", "of": {"nucleus": "193Ir"}, "method": {"name": "r²SCAN", "program": "dft", "known_error": "These runs use the DFT code's usual PAW data, as the ground state did."}, "notes": ["The hyperfine field rests on the calculated magnetic order, leaves out its orbital and dipolar parts, which can be as large, and isn't given as a value. It has hardly been tested at this nucleus, and may be several times off.", "Spin–orbit coupling is left out, which can move the gradients at and beside Ir. In our tests it moved some heavy elements' by next to nothing, and Bi's in Bi₂Se₃ by over half.", "The gradients are those of the magnetic state, whose order, uneven filling of the orbitals or slight distortion can give a site a gradient or an asymmetry that the structure's symmetry forbids.", "The remaining notes are on the crystal's structure and ground state.", "r²SCAN puts the magnetic metals Cr, Fe and Co too low in energy beside many of their compounds, so one that has been made can seem unstable, most of all where that element is among its competing phases.", "r²SCAN can give a metal moments that are too large, or that the real one lacks, and can choose the wrong order."], "caution": "Some of these results are doubtful; see the notes after them.", "structure": {"cell": {"a": 4.418, "c": 6.367}, "sites": [["Zr", "2g", 0, 0.5, 0.2561], ["Cr", "1a", 0, 0, 0], ["Co", "1c", 0.5, 0.5, 0.5], ["Ir", "1b", 0.5, 0.5, 0], ["Ir", "1d", 0, 0, 0.5], ["Al", "2g", 0, 0.5, 0.7391]], "relaxed_in": "r²SCAN", "starting_structure": "a calculated one from the Open Quantum Materials Database"}, "values": {"sites": {"Ir1": {"isomer_shift_mm_per_s": 0.6, "quadrupole_splitting_mm_per_s": -0.16, "Vzz_1e21_V_per_m2": -1.06, "asymmetry": 0, "Vzz_axis": "along c", "contact_hyperfine_field_T": null}, "Ir2": {"isomer_shift_mm_per_s": 1.06, "quadrupole_splitting_mm_per_s": 1.02, "Vzz_1e21_V_per_m2": 6.62, "asymmetry": 0, "Vzz_axis": "along c", "contact_hyperfine_field_T": null}}, "mean_isomer_shift_mm_per_s": 0.83}, "ground_state": {"method": "r²SCAN", "program": "dft", "energy_above_hull_meV_per_atom": 45, "magnetic_order": "ferrimagnetic"}, "notes_on_the_results": {"notes": ["The parameters are for atoms at rest. Velocities are for the γ ray of 73 keV. The splitting has the sign of eQVzz, for the ground level's tabulated quadrupole moment Q of +751 mb (Stone, IAEA, INDC(NDS)-0833, 2021). A site's number counts its element's sites in the structure's order.", "At Ir1, a coarser mesh of k-points changes the quadrupole splitting by 0.01 mm/s.", "At Ir1 the calculation gives a contact hyperfine field of −85.7 T, counted as positive along the crystal's net spin moment.", "At Ir2 the calculation gives a contact hyperfine field of −60.5 T, counted as positive along the crystal's net spin moment.", "By Löwdin's projections in the DFT code, Ir1's d orbitals hold 8.03 electrons, and dxy + dx²−y² − (dxz + dyz)/2 − dz² is −0.02, with z along the axis of Vzz; Ir2's d orbitals hold 8.01 electrons, and dxy + dx²−y² − (dxz + dyz)/2 − dz² is +0.02, with z along the axis of Vzz. These counts move charge from anions to cations, so they compare only between sites with like neighbours, and to about 0.03 electron. A positive imbalance makes Vzz more positive, but uneven p orbitals, which aren't counted, often outweigh it.", "The isomer shift is against Ir metal, from the density at the nucleus by a straight line that is fitted to the measured shifts of 7 sites. So few sites make the known error itself unsure, and five of them are complex ions, which we calculated in salts of our own choice."]}, "run_times": {"this_property": ["r²SCAN single point with electric field gradients (8 atoms, 3,042 k-points, spin-polarised): 5.0 min on 4 vCPUs (Intel Xeon).", "r²SCAN single point with electric field gradients on a coarser k-mesh as a check (8 atoms, 1,400 k-points, spin-polarised): 1.9 min on 4 vCPUs (Intel Xeon).", "r²SCAN single point (8 atoms, 720 k-points, spin-polarised): 1.9 min on 4 vCPUs (AMD EPYC).", "Together these used 35 vCPU-minutes."]}}